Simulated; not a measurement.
{"fragment": "Ni(CO)4", "formula": "NiC4O4", "covered_by": "Ni*, 21 in the cell, or 22.4 a nm²", "face": "NiAl(110)", "about": "Part of a network of reactions for the thermal atomic layer deposition of NiAl on itself. The slab was cut from the crystal at rev-vdW-DF2's lattice (a = 2.881 Å), and is 6.2 Å thick, with its lowest 50% of atoms held and Al and Ni outermost. In rev-vdW-DF2 it had the lowest surface energy of 8 endings of 5 low-index faces that aren't polar, each in its smallest cell, at chemical potentials midway between those of the film's equilibria with its two neighbouring solids. In rev-vdW-DF2's tests of this slab with Cl, CO and an adatom, a finer k-mesh than the energies' moved an energy of adsorption by up to 0.02 eV (1.2%), a wider cell (where the site was the same) by 0.01 eV (1.1%), and more held layers by 0.04 eV (2.9%), where the percentages are of those energies' mean size.", "method": "Plane-wave PAW DFT in our DFT code. rev-vdW-DF2 made the structures and vibrations, from starts that learned potentials proposed, and r²SCAN+rVV10, optB88-vdW and RPBE are single points on those structures. optB88-vdW is close kin to rev-vdW-DF2, so their agreement shows little. RPBE has no dispersion, so it binds large fragments too weakly, to the slab and to each other. A star marks what is adsorbed. Energies are electronic, with no zero-point energy unless they say so. PET-MAD ran with D3 dispersion. The slab is Al32Ni32, with its lowest 32 atoms held, in a cell of 0.94 nm² by 27.5 Å, with a dipole correction. Its k-mesh is 2×2 shifted for structures and 3×3 for energies, which are extrapolated from a Gaussian smearing of 0.2 eV. Each energy had a search for lower electronic states. rev-vdW-DF2's also tested for a magnet, and the other methods have spin only where it found one. In a bond or a structure the slab's atoms are marked (s) and the layer's (l), and z is from the slab's highest atom under the layer alone. Atoms count as bonded within 1.22 times the sum of their covalent radii plus 0.1 Å, and hollows of different stacking aren't told apart. Wavenumbers are with the slab held still, so by the reduced mass the stretch of a bond to one of its atoms is too low, by up to about half where that atom is much the lighter. The layer is held still too, so the stretch of a heavy atom's bond to one of its light atoms can be several times too low. The layer serves as the surface. Its atoms stay near their places in the lowest arrangement found in which all touch the slab, and none of the slab's moves by over about 1.8 Å. Each energy is taken against that layer alone. Whatever the equation names is added to the whole layer. Whether such a layer would form, or last at a process's temperature, isn't tested here.", "the_layer_alone_in_rev-vdW-DF2": {"copies_by_their_bonds": {"Ni to 1 Al and 1 Ni": 8, "Ni to 2 Al and 1 Ni": 6, "Ni to 1 Al": 4, "Ni to 2 Al and 2 Ni": 2, "Ni to 1 Ni": 1}, "contacts_of_bonding_length_between_copies": {"Ni–Ni": 63}}, "known_errors": ["Against 9 binding energies of H, O and small molecules on Ru, Rh and Ir, derived from measurements, the mean absolute error was 0.33 eV (29% of the mean size) in rev-vdW-DF2, 0.49 (43%) in r²SCAN+rVV10, 0.33 (29%) in optB88-vdW and 0.29 (25%) in RPBE. In rev-vdW-DF2, all of them were too strong. RPBE's error is mostly that of NH₃ and two alkanes, which it binds too weakly or not at all. In rev-vdW-DF2, 7 differences between them of over 0.2 eV (0.61 on average) were 25% off, and 100% had the right sign. So rev-vdW-DF2 missed our pass mark (0.2 eV and 25%, with differences under 50% off and 85% right in sign). Trends between faces are barely tested. No measured case had a halogen, a precursor or a large ligand, or was on Mo or a compound.", "In all 26 whole reactions that were checked against tabulated enthalpies (of metal halides, carbonyls and RuO₄), all four methods put the way from the gaseous precursor to the film too far uphill, by a mean 1.6 to 1.9 eV a molecule (47% to 57% of the mean size). Their spread doesn't show this error, and how it's shared among the steps is unknown.", "That check is of clean faces. Among spectators only two values were checked, water's binding among O on Ru and CO's barrier to burning among O on Rh (with 0.44 of a layer, against the measured 0.5), and the mean absolute error was 0.18 eV (20% of the mean size) in rev-vdW-DF2, 0.33 (37%) in r²SCAN+rVV10, 0.18 (21%) in optB88-vdW and 0.27 (30%) in RPBE. These are too few for a pass.", "A lower arrangement may exist. A fragment that is no step's reactant has seldom had such a start.", "Of 161 random states and tops on covered faces, a search twice as long from another seed found one lower by over 0.1 eV for 29 (18%), by 1.12 eV at most, and only a higher one for 25. It found one for 1 of the 2 that had none.", "In 14 random cases with no spin in the narrower cells, VASP's r²SCAN+rVV10 gave the saddles' heights over their two ends within 0.008 eV of this program's on average (1.0% of their mean size), and 0.04 eV at worst."], "search": "The learned potential PET-MAD relaxed 112 starts, and then 96 changes to the lowest. The starts brought the free molecule down onto the layer, and as that could bond its centre to the surface, 72 more were docked. Another learned potential relaxed the lowest again, with more starts. DFT relaxed 5 of the proposed structures.", "reaction": "Ni(CO)4(g) → Ni(CO)4*", "its_energy_eV": {"covered": {"rev-vdW-DF2": -2.75, "r²SCAN+rVV10": -3.11, "optB88-vdW": -2.73, "RPBE": -1.51, "range": "1.60 eV, 63% of their mean size (0.38 eV without RPBE)", "signs": "agree"}, "clean": {"rev-vdW-DF2": -1.73, "r²SCAN+rVV10": -2.12, "optB88-vdW": -1.66, "RPBE": -0.4}}, "rise_from_the_clean_face_eV": {"rev-vdW-DF2": -1.02, "r²SCAN+rVV10": -0.99, "optB88-vdW": -1.06, "RPBE": -1.11, "range": "0.12 eV, 11% of their mean size (0.07 eV without RPBE)", "signs": "agree"}, "in_rev-vdW-DF2": {"bonded": "Ni to 4 Ni; C to 1 Ni; C to 4 Ni; O to 1 Ni; C to 3 Ni", "bonded_on_the_clean_face": "Ni to 2 Al and 2 Ni; C to 1 Ni (×2)", "bonds_to_the_slab_Å": {"Ni1–Ni(l)": [2.45, 2.49, 2.5, 2.62], "C2–Ni(l)": [1.81], "C6–Ni(l)": [1.91, 1.98, 1.98, 2.31], "O7–Ni(l)": [1.98], "C8–Ni(l)": [1.96, 1.97, 2.01]}, "own_bonds_Å": {"Ni1–C2": 1.94, "C2–O3": 1.17, "Ni1–C4": 1.8, "C4–O5": 1.14, "Ni1–C6": 2.07, "C6–O7": 1.25, "Ni1–C8": 2.17, "C8–O9": 1.2}, "bader_charge_e": -1.02, "bader_charges_e": {"Ni1": 0.49, "C2": 0.79, "O3": -1.06, "C4": 1.01, "O5": -1.08, "C6": 0.37, "O7": -1.04, "C8": 0.55, "O9": -1.04}, "work_function_eV": {"the_layer_alone": 5.3, "with_it": 5.66}, "moment_of_the_cell_μB": {"the_layer_alone": 1.3, "with_it": 2.82}, "wavenumbers_cm-1": "30 49 55 89 119 129 152 178 185 225 242 270 296 299 305 331 359 376 380 390 452 459 502 1387 1627 1861 2071", "structure_Å": "Ni1 0.00 0.00 4.27; C2 -0.64 1.76 4.77; O3 -0.70 2.42 5.74; C4 0.27 -0.61 5.94; O5 0.46 -0.98 7.00; C6 1.90 -0.36 3.52; O7 2.77 0.11 4.27; C8 -1.07 -1.67 3.39; O9 -1.78 -2.06 4.28; Ni(l) -1.03 1.83 3.00; Ni(l) 0.81 -1.85 2.80; Ni(l) 1.03 0.53 2.07; Ni(l) -1.10 -0.31 1.91; Ni(l) 2.84 -0.92 1.86; Ni(l) 3.35 1.27 2.77; Ni(l) -1.21 -2.65 1.69"}, "doubts": ["Some of these results are doubtful; see the notes after them."], "notes_on_the_results": {"doubts": ["Ni(CO)4* moves an atom of the slab or the layer by 1.16 Å, so it doesn't simply lie on the face as that was cut.", "Ni(CO)4* has a moment in r²SCAN+rVV10 that differs from rev-vdW-DF2's by over 2 μB, so that energy may include the slab's own magnetism.", "In rev-vdW-DF2 2 of 5 starts of Ni(CO)4* didn't stay as they were. The lowest of those became Ni(CO)2* + 2 CO*, 1.02 eV below the given state, which may be short-lived.", "On PET-MAD 74 of 112 starts of Ni(CO)4* broke up, so it may split as it lands. Its state is only the lowest that stayed whole.", "The layer alone has a moment in r²SCAN+rVV10 and RPBE that differs from rev-vdW-DF2's by over 2 μB, so that energy may include the slab's own magnetism.", "The layer alone had the program's warning on its electronic state: unconfirmed state."]}, "run_times": ["a search for a fragment's layers with the learned potential PET-MAD (86 atoms): 1,406 s on 16 vCPUs (AMD EPYC).", "anneals by molecular dynamics, and relaxations with a learned potential, and not DFT (85 atoms): 86 s on one shared H100.", "relaxations with a learned potential, and not DFT, 2 runs (85 to 94 atoms): 1 to 65 s each on one shared H100.", "rev-vdW-DF2 relaxation of a slab in our DFT code, 10 runs (85 to 94 atoms): 142 to 1,341 s each on 16 vCPUs (AMD EPYC, Intel Xeon).", "rev-vdW-DF2 single point on a slab in our DFT code, with a search for lower electronic states, 4 runs (85 to 94 atoms): 185 to 1,051 s each on 16 vCPUs (AMD EPYC).", "a search for a fragment's poses with the learned potential PET-MAD (94 atoms): 2,576 s on 16 vCPUs (AMD EPYC).", "r²SCAN+rVV10 single point on a slab in our DFT code, with a search for lower electronic states, 2 runs (85 to 94 atoms): 673 to 2,721 s each on 16 vCPUs (AMD EPYC, Intel Xeon).", "optB88-vdW single point on a slab in our DFT code, with a search for lower electronic states, 2 runs (85 to 94 atoms): 301 to 2,156 s each on 16 vCPUs (AMD EPYC, Intel Xeon).", "RPBE single point on a slab in our DFT code, with a search for lower electronic states, 2 runs (85 to 94 atoms): 555 to 1,412 s each on 16 vCPUs (Intel Xeon).", "rev-vdW-DF2 force constants of an adsorbate by finite differences in our DFT code, 2 runs (94 atoms): 608 to 694 s each on 16 vCPUs (AMD EPYC, Intel Xeon)."]}